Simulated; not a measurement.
{"material": "amorphous SiO₂/largely crystalline HfO₂ with an oxide layer of 75% Y and 25% Nb", "family": "dipole layers between amorphous silica and largely crystalline hafnia", "design": {"dopant": "Nb", "codopant": "Y", "share": 75}, "added_cations_1e14_per_cm2": {"Nb": 1.81, "Y": 5.44}, "method": "Learned potentials made this structure. NEP89 quenched the two films, and PET-MAD relaxed them, and then, with every mass set to 25 u, melted the middle of the stack at 5000 K, held it at 3200 K for 4.5 ps, cooled it to 1400 K in 9 ps and then to 100 K, and relaxed it. r²SCAN at 500 eV (PAW, Γ point, dipole correction) then relaxed it for up to 12 steps, towards 0.12 eV/Å. Atoms tagged 0 stayed where the potentials put them, and those tagged 2 moved as one body. The undoped stacks' and crystalline oxides' values were calculated beforehand in the DFT code, with the same PAW files. A threshold shift is the vacuum step of a blank, which is the same stack with a layer of HfO₂, less this stack's.", "check_against_measurements": "This method missed its check: for six elements, differences between mean shifts were 0.32 V off, where 0.25 was allowed and predicting no change gives 0.44. That supports a large change's direction, and not its size. The other quantities are unchecked. No measured shift was compared for Nb. Measured with Y alone, in other stacks: −0.14 V for 0.1 nm of its oxide, and −0.22 V for 0.7 nm (Zheng et al., IEEE Transactions on Electron Devices, 2022).", "limits": "There is no silicon channel, gate metal or fixed charge, and the layer was put at the interface by hand. The potentials have no explicit long-range electrostatics. PET-MAD's energies favour large dipoles more than r²SCAN's do, so it probably exaggerates differences between layers. The slab's free faces can set its gap. The melt's height is fixed by an assumed volume for each oxide, which the added thickness mostly repeats.", "note": "This is one small glass. Its step scatters from glass to glass by 0.6 to 1.2 V, depending on the layer, so only the mean of many is a prediction. A state's shares are as the DFT code divides it among the atoms, and another division would give other shares.", "zero_of_the_shifts": "The blank only adds HfO₂ to HfO₂, which should shift nothing, yet its vacuum step lies 0.26 ± 0.05 V from that of the stack with no layer, for an unknown cause. So the zero of these shifts is unsure by about that much, and those from the blank were mostly more negative than the measured ones.", "threshold_shift_of_all_cells_V": {"mean": -0.374, "standard_error": 0.071, "cells": 128, "mean_from_the_stack_with_no_layer": -0.109}, "r2SCAN": {"vacuum_step_hafnia_less_silica_eV": 0.207, "slab_gap_eV": 3.841, "highest_filled_state_shares": {"O": 0.95, "Si": 0.0, "Hf": 0.05, "Y": 0.0, "Nb": 0.0}, "lowest_empty_state_shares": {"O": 0.71, "Si": 0.22, "Hf": 0.02, "Y": 0.05, "Nb": 0.0}, "threshold_shift_V": -1.7, "largest_force_left_eV_per_angstrom": 0.102, "dopants": {"Nb": {"effective_coordination_number": 4.67, "oxygen_bond_angstrom": 1.914, "share_of_its_oxygens_on_Si": 0.0, "share_of_its_oxygens_on_Hf": 0.64}, "Y": {"effective_coordination_number": 5.04, "oxygen_bond_angstrom": 2.241, "share_of_its_oxygens_on_Si": 0.26, "share_of_its_oxygens_on_Hf": 0.67}}, "Si_O_Si_bridges": 46, "oxygens_on_one_Si": 5, "O_O_bonds": 0}, "HSE06_on_that_structure": {"vacuum_step_hafnia_less_silica_eV": 0.157, "slab_gap_eV": 4.794}, "structure_from_the_learned_potentials": {"cell_angstrom": [10.5, 10.5, 30.0], "elements": "O Si Si O O Si Si O O Si O O Si O O O O O Si O O O O O O O O O Si O O Si O O O Si Si O O O Si O O O Si O O Si O O Si Si Si O Si O O O O Si O O Si Si Si O Si Si O O O O Hf Hf O Hf Hf O O O Hf Hf O O O O O O O O O O Hf O O O Hf Hf Hf O O O O O O Hf O Hf O O O O O O O O O Hf Hf Hf O O O Hf O O O Hf O O Hf Hf Hf O O Hf O O Hf O O Hf O Hf O O Y O O O O O O Nb Y O Nb O O O O Y Y Y O Y", "tags": "1000101111101001001100001010101011101111000010000101110001101010001001101211121122121222121222211212211122211212112222212111111212112122221111221111111111111111111111", "positions_angstrom": [[10.226, 0.052, 10.259], [2.773, 7.508, 6.359], [5.548, 6.995, 7.163], [3.584, 1.217, 8.104], [4.237, 10.292, 10.341], [3.217, 6.475, 8.87], [10.299, 5.197, 10.892], [2.638, 2.981, 12.989], [3.369, 0.599, 12.656], [4.467, 10.149, 11.954], [8.336, 2.506, 9.485], [2.497, 7.604, 7.959], [2.264, 1.698, 12.156], [8.548, 8.969, 6.201], [0.393, 4.509, 6.938], [10.454, 9.042, 12.446], [6.854, 7.806, 7.675], [10.115, 5.268, 9.301], [3.822, 1.257, 9.699], [4.281, 8.755, 12.728], [9.142, 8.653, 8.772], [6.147, 5.694, 6.402], [2.276, 0.732, 5.972], [8.913, 0.657, 7.738], [1.344, 4.936, 11.265], [10.33, 0.14, 5.594], [8.586, 1.681, 19.579], [8.212, 4.478, 7.645], [10.178, 0.074, 11.881], [4.796, 1.503, 5.822], [9.28, 4.069, 11.445], [2.027, 4.667, 6.892], [3.083, 6.776, 10.418], [8.658, 0.231, 12.429], [5.076, 2.244, 10.1], [0.05, 9.358, 9.192], [5.33, 3.866, 9.853], [0.737, 1.14, 12.418], [5.98, 0.136, 12.33], [3.409, 5.582, 13.035], [6.69, 4.342, 7.102], [7.545, 0.778, 5.478], [4.416, 7.71, 6.207], [2.776, 3.269, 6.482], [7.304, 0.71, 11.663], [5.593, 3.934, 8.244], [2.401, 5.958, 5.924], [9.656, 5.201, 7.753], [9.346, 6.672, 7.142], [7.325, 2.323, 11.909], [8.824, 0.057, 6.206], [2.603, 5.914, 11.693], [0.56, 7.808, 11.572], [0.9, 8.311, 10.089], [1.202, 10.078, 6.299], [2.55, 5.073, 8.38], [4.798, 6.534, 8.524], [9.883, 6.669, 11.534], [4.24, 4.531, 10.807], [6.364, 1.635, 6.235], [6.761, 4.364, 10.526], [6.475, 1.238, 7.817], [7.978, 3.351, 10.824], [3.366, 1.736, 6.589], [7.773, 1.135, 8.8], [0.888, 9.844, 7.89], [3.964, 8.85, 14.361], [8.456, 7.984, 7.467], [6.737, 3.186, 5.99], [2.496, 1.758, 10.515], [7.379, 0.246, 10.103], [1.851, 8.677, 5.706], [4.484, 3.529, 20.379], [4.548, 2.177, 24.096], [3.19, 2.016, 20.319], [7.691, 3.172, 20.396], [0.982, 8.618, 20.365], [2.797, 1.028, 24.52], [6.27, 9.876, 20.847], [8.15, 5.912, 14.497], [2.795, 10.094, 22.993], [6.3, 10.093, 22.991], [9.902, 4.254, 20.697], [4.547, 3.43, 22.514], [4.734, 10.057, 15.061], [6.3, 8.72, 24.461], [9.798, 8.719, 24.472], [8.058, 8.682, 22.51], [9.82, 0.814, 17.019], [2.795, 6.281, 24.522], [7.344, 8.368, 15.186], [4.548, 0.705, 22.706], [9.795, 4.839, 22.997], [8.047, 5.958, 22.702], [6.298, 1.028, 24.519], [4.453, 10.464, 18.389], [8.036, 8.876, 20.325], [4.547, 7.427, 24.093], [2.594, 6.176, 18.157], [1.039, 8.681, 22.51], [8.05, 3.432, 22.513], [0.763, 9.534, 18.537], [6.175, 4.754, 20.878], [6.397, 5.896, 16.998], [1.046, 0.708, 22.704], [2.794, 4.84, 23.0], [4.546, 5.955, 22.707], [1.29, 3.329, 20.363], [1.717, 4.171, 18.517], [6.299, 3.469, 24.468], [2.771, 9.796, 20.84], [8.049, 0.708, 22.701], [8.222, 3.579, 15.842], [9.871, 10.072, 20.772], [1.046, 3.43, 22.517], [2.793, 8.72, 24.461], [6.297, 6.28, 24.52], [8.049, 2.175, 24.095], [6.297, 4.841, 22.996], [6.04, 5.861, 18.977], [4.548, 8.68, 22.51], [4.286, 6.769, 18.918], [1.28, 6.831, 19.493], [1.243, 9.528, 16.491], [4.49, 7.409, 14.908], [8.333, 9.684, 18.506], [7.732, 4.414, 18.871], [8.049, 7.427, 24.092], [2.798, 4.62, 20.89], [9.793, 3.467, 24.471], [6.34, 6.525, 15.187], [2.095, 3.158, 16.757], [1.044, 7.428, 24.094], [9.754, 5.701, 17.144], [9.794, 6.276, 24.522], [9.798, 10.089, 22.995], [9.797, 1.024, 24.522], [1.045, 5.956, 22.706], [4.47, 0.311, 20.272], [5.924, 2.077, 20.382], [4.94, 4.105, 18.531], [4.403, 0.748, 16.588], [2.797, 3.47, 24.472], [1.046, 2.174, 24.099], [0.562, 3.54, 15.614], [6.381, 1.259, 16.585], [4.597, 3.829, 12.966], [5.655, 4.647, 14.648], [10.024, 9.177, 15.589], [0.172, 6.194, 14.542], [7.446, 7.157, 19.512], [9.69, 7.637, 20.583], [2.749, 5.064, 16.382], [9.569, 4.784, 15.591], [9.477, 5.936, 19.276], [2.247, 0.832, 16.555], [9.928, 0.599, 18.831], [2.022, 7.654, 16.911], [4.035, 2.693, 16.242], [2.373, 8.912, 14.711], [1.772, 7.216, 12.411], [2.265, 6.537, 14.845], [9.233, 7.776, 14.176], [7.968, 10.168, 16.428], [0.794, 1.816, 19.199], [6.169, 3.536, 16.608]]}, "structure_after_r2SCAN": {"cell_angstrom": [10.5, 10.5, 30.0], "elements": "O Si Si O O Si Si O O Si O O Si O O O O O Si O O O O O O O O O Si O O Si O O O Si Si O O O Si O O O Si O O Si O O Si Si Si O Si O O O O Si O O Si Si Si O Si Si O O O O Hf Hf O Hf Hf O O O Hf Hf O O O O O O O O O O Hf O O O Hf Hf Hf O O O O O O Hf O Hf O O O O O O O O O Hf Hf Hf O O O Hf O O O Hf O O Hf Hf Hf O O Hf O O Hf O O Hf O Hf O O Y O O O O O O Nb Y O Nb O O O O Y Y Y O Y", "tags": "1000101111101001001100001010101011101111000010000101110001101010001001101211121122121222121222211212211122211212112222212111111212112122221111221111111111111111111111", "positions_angstrom": [[10.225, 0.011, 10.286], [2.773, 7.508, 6.359], [5.548, 6.995, 7.163], [3.584, 1.217, 8.104], [4.321, 10.15, 10.24], [3.217, 6.475, 8.87], [10.328, 5.109, 10.886], [2.923, 2.514, 13.024], [3.144, 0.002, 12.526], [4.474, 9.866, 11.863], [8.255, 2.532, 9.474], [2.497, 7.604, 7.959], [2.287, 1.349, 12.178], [8.548, 8.969, 6.201], [0.393, 4.509, 6.938], [10.571, 8.92, 12.439], [6.854, 7.806, 7.675], [10.115, 5.268, 9.301], [3.828, 1.124, 9.699], [4.542, 8.413, 12.549], [9.142, 8.653, 8.772], [6.147, 5.694, 6.402], [2.276, 0.732, 5.972], [8.913, 0.657, 7.738], [1.365, 4.737, 11.186], [10.33, 0.14, 5.594], [8.715, 1.019, 19.391], [8.212, 4.478, 7.645], [10.173, -0.07, 11.919], [4.796, 1.503, 5.822], [9.213, 4.058, 11.416], [2.027, 4.667, 6.892], [3.086, 6.726, 10.412], [8.626, 0.04, 12.412], [5.02, 2.191, 10.112], [0.05, 9.358, 9.192], [5.228, 3.805, 9.828], [0.697, 1.035, 12.469], [5.885, 0.129, 12.268], [3.494, 5.237, 12.93], [6.69, 4.342, 7.102], [7.545, 0.778, 5.478], [4.416, 7.71, 6.207], [2.776, 3.269, 6.482], [7.29, 0.6, 11.667], [5.593, 3.934, 8.244], [2.401, 5.958, 5.924], [9.656, 5.201, 7.753], [9.346, 6.672, 7.142], [7.357, 2.214, 11.93], [8.824, 0.057, 6.206], [2.725, 5.627, 11.572], [0.709, 7.707, 11.549], [0.913, 8.271, 10.053], [1.202, 10.078, 6.299], [2.55, 5.073, 8.38], [4.798, 6.534, 8.524], [9.978, 6.583, 11.551], [4.041, 4.458, 10.668], [6.364, 1.635, 6.235], [6.6, 4.252, 10.656], [6.475, 1.238, 7.817], [7.909, 3.305, 10.86], [3.366, 1.736, 6.589], [7.773, 1.135, 8.8], [0.888, 9.844, 7.89], [4.278, 8.343, 14.206], [8.456, 7.984, 7.467], [6.737, 3.186, 5.99], [2.489, 1.514, 10.535], [7.392, 0.217, 10.081], [1.851, 8.677, 5.706], [4.621, 2.8, 20.246], [4.669, 1.462, 23.963], [3.385, 1.277, 20.147], [7.817, 2.485, 20.252], [1.129, 7.87, 20.251], [2.918, 0.314, 24.387], [6.41, 9.178, 20.712], [8.413, 5.339, 14.424], [2.915, 9.38, 22.86], [6.421, 9.378, 22.858], [10.011, 3.586, 20.542], [4.668, 2.715, 22.382], [5.066, 9.555, 14.885], [6.42, 8.005, 24.328], [9.918, 8.004, 24.34], [8.179, 7.967, 22.377], [10.127, 0.148, 16.974], [2.916, 5.566, 24.389], [7.662, 7.802, 15.092], [4.668, -0.009, 22.572], [9.916, 4.124, 22.864], [8.168, 5.243, 22.569], [6.419, 0.313, 24.386], [4.656, 9.763, 18.231], [8.163, 8.18, 20.208], [4.668, 6.713, 23.96], [2.769, 5.455, 18.076], [1.16, 7.967, 22.377], [8.171, 2.717, 22.38], [0.963, 8.83, 18.458], [6.307, 4.066, 20.738], [6.572, 5.328, 16.924], [1.167, -0.006, 22.571], [2.915, 4.126, 22.867], [4.667, 5.24, 22.574], [1.39, 2.693, 20.233], [1.885, 3.367, 18.331], [6.42, 2.755, 24.334], [2.908, 9.061, 20.701], [8.17, -0.006, 22.568], [8.452, 2.947, 15.622], [9.983, 9.348, 20.661], [1.167, 2.716, 22.384], [2.914, 8.006, 24.328], [6.418, 5.565, 24.387], [8.17, 1.461, 23.962], [6.418, 4.127, 22.864], [6.139, 5.204, 18.899], [4.669, 7.965, 22.377], [4.411, 6.139, 18.844], [1.4, 6.076, 19.366], [1.523, 8.937, 16.48], [4.834, 6.888, 14.659], [8.53, 8.989, 18.379], [7.808, 3.704, 18.683], [8.17, 6.713, 23.96], [2.944, 3.917, 20.747], [9.914, 2.753, 24.338], [6.628, 5.992, 15.132], [2.381, 2.515, 16.535], [1.165, 6.714, 23.961], [10.01, 5.008, 17.009], [9.915, 5.561, 24.389], [9.918, 9.375, 22.862], [9.918, 0.31, 24.389], [1.166, 5.241, 22.573], [4.595, -0.419, 20.128], [6.095, 1.389, 20.241], [5.013, 3.483, 18.4], [4.705, 0.159, 16.476], [2.918, 2.756, 24.339], [1.167, 1.46, 23.966], [0.803, 2.865, 15.435], [6.661, 0.669, 16.551], [4.784, 3.529, 12.895], [5.894, 4.154, 14.533], [10.368, 8.508, 15.522], [0.448, 5.52, 14.401], [7.571, 6.468, 19.405], [9.82, 6.931, 20.444], [2.987, 4.461, 16.246], [9.839, 4.128, 15.438], [9.574, 5.26, 19.123], [2.527, 0.273, 16.5], [10.087, -0.108, 18.806], [2.271, 7.018, 16.868], [4.354, 2.089, 16.052], [2.723, 8.372, 14.694], [1.856, 6.971, 12.37], [2.5, 6.041, 14.824], [9.544, 7.155, 14.097], [8.256, 9.59, 16.323], [0.93, 0.992, 19.435], [6.444, 2.953, 16.528]]}, "run_times": ["melt and quench of 2 cells with the learned potential PET-MAD, 64 runs (166 atoms): 2,129 to 5,341 s each on 4 vCPUs (AMD EPYC, Intel Xeon).", "r²SCAN relaxation, 128 runs (166 atoms): 112 to 781 s each on 16 vCPUs (AMD EPYC, Intel Xeon).", "HSE06 single point, 4 runs (166 atoms): 390 to 720 s each on 16 vCPUs (AMD EPYC, Intel Xeon)."]}